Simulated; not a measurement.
{"formula": "Rb2TlSb", "space_group": "P2_1/m", "property": "Mössbauer parameters", "of": {"nucleus": "121Sb"}, "method": {"name": "r²SCAN+rVV10", "program": "dft", "known_error": "In our tests its isomer shifts missed 16 measured ones by 0.5 mm/s on average, and its quadrupole couplings missed 83 measured ones of various elements, three of them Sb's, by 10% in the median."}, "notes": ["The parameters are for atoms at rest. Velocities are for the γ ray of 37.13 keV. The coupling is eQVzz, for the ground level's tabulated quadrupole moment Q of −543 mb (Stone, IAEA, INDC(NDS)-0833, 2021).", "The isomer shift is against InSb, from the density at the nucleus by a straight line that is fitted to the measured shifts of 16 sites. In our tests that line put InSb itself at +0.47 mm/s, and not at zero. How well it ranks similar crystals hasn't been tested.", "Spin–orbit coupling is left out, which can move the gradients at and beside Tl and Sb. In our tests it moved some heavy elements' by next to nothing, and Bi's in Bi₂Se₃ by over half.", "The remaining notes are on the crystal's structure and ground state.", "Without spin–orbit coupling, a narrow gap in r²SCAN+rVV10 of a compound of Sb, Te, Hg or Tl can be too wide as well as too narrow."], "values": {"sites": {"Sb": {"isomer_shift_mm_per_s": 0.13, "quadrupole_coupling_mm_per_s": -3.72, "Vzz_1e21_V_per_m2": 8.48, "asymmetry": 0.32, "Vzz_axis": "along b"}}}, "structure": {"cell": {"a": 7.374, "b": 4.733, "c": 10.482, "beta": 109.55}, "sites": [["Rb", "2e", 0.2119, 0.25, 0.4254], ["Rb", "2e", 0.7318, 0.25, 0.927], ["Tl", "2e", 0.643, 0.25, 0.2818], ["Sb", "2e", 0.1529, 0.25, 0.7834]], "relaxed_in": "r²SCAN+rVV10", "starting_structure": "a calculated one from the Alexandria database"}, "ground_state": {"method": "r²SCAN+rVV10", "program": "dft", "energy_above_hull_meV_per_atom": 0, "magnetic_order": "none"}, "notes_on_the_results": {"notes": ["By Löwdin's projections, Sb's valence shell holds 1.66 s and 4.08 p electrons, of which the p orbital along the axis of Vzz holds 1.19 electrons, and the two across it 1.44 each on average. These counts move charge from anions to cations, so they compare only between sites with like neighbours, and to about 0.03 electron. In our tests such counts followed large changes of a gradient, but not always those of about 10%. In a few test crystals an s electron was worth about −19 mm/s of shift, and a p electron +1."]}, "run_times": {"this_property": ["r²SCAN+rVV10 single point with electric field gradients (8 atoms, 120 k-points): 34 s on 4 vCPUs (Intel Xeon).", "r²SCAN+rVV10 single point (8 atoms, 120 k-points): 45 s on 4 vCPUs (Intel Xeon).", "Together these used 5.3 vCPU-minutes."]}}